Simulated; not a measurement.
{"formula": "Rb2AgCl3", "space_group": "Pnma", "property": "electric field gradients and quadrupole couplings", "method": {"name": "r²SCAN+rVV10", "program": "dft", "known_error": "In our tests on 74 crystals, 83 quadrupole couplings of various elements lay typically 10% from the measured ones, and within 25% four times in five, though small ones can be far off."}, "notes": ["The gradients are for atoms at rest. Vzz is the tensor's principal value of largest size. A coupling is the size of eQVzz/h, for the isotope's tabulated quadrupole moment Q (Stone, IAEA, INDC(NDS)-0833, 2021). A site's number counts its element's sites in the structure's order.", "The remaining notes are on the crystal's structure and ground state.", "r²SCAN+rVV10 puts Cu's and Ag's filled d levels too high, so such a compound's gap is typically 1 to 2 eV too narrow, and can close."], "values": {"sites": {"Rb1": {"Vzz_1e21_V_per_m2": -1.94, "asymmetry": 0.55, "isotope": "87Rb", "quadrupole_coupling_size_MHz": 6.26, "highest_NQR_line_MHz": 3.29}, "Rb2": {"Vzz_1e21_V_per_m2": -2.11, "asymmetry": 0.79, "isotope": "87Rb", "quadrupole_coupling_size_MHz": 6.8, "highest_NQR_line_MHz": 3.74}, "Ag": {"Vzz_1e21_V_per_m2": -0.47, "asymmetry": 0.54}, "Cl1": {"Vzz_1e21_V_per_m2": 7.47, "asymmetry": 0.75, "Vzz_axis": "along b", "isotope": "35Cl", "quadrupole_coupling_size_MHz": 14.8, "highest_NQR_line_MHz": 8.04}, "Cl2": {"Vzz_1e21_V_per_m2": 6.22, "asymmetry": 0.1, "Vzz_axis": "towards a neighbouring Ag", "isotope": "35Cl", "quadrupole_coupling_size_MHz": 12.3, "highest_NQR_line_MHz": 6.15}, "Cl3": {"Vzz_1e21_V_per_m2": 6.04, "asymmetry": 0.01, "Vzz_axis": "towards a neighbouring Ag", "isotope": "35Cl", "quadrupole_coupling_size_MHz": 11.9, "highest_NQR_line_MHz": 5.96}}}, "structure": {"cell": {"a": 9.065, "b": 4.446, "c": 17.639}, "sites": [["Rb", "4c", 0.0723, 0.25, 0.2122], ["Rb", "4c", 0.2434, 0.25, 0.9584], ["Ag", "4c", 0.1231, 0.25, 0.6328], ["Cl", "4c", 0.0057, 0.25, 0.4023], ["Cl", "4c", 0.1925, 0.25, 0.7752], ["Cl", "4c", 0.3831, 0.25, 0.5732]], "relaxed_in": "r²SCAN+rVV10", "starting_structure": "a measured one from the Crystallography Open Database"}, "ground_state": {"method": "r²SCAN+rVV10", "program": "dft", "energy_above_hull_meV_per_atom": 0, "magnetic_order": "none"}, "notes_on_the_results": {"notes": ["By Löwdin's projections, Cl1's p orbital along the axis of Vzz holds 1.83 electrons, and the two across it 1.93 each on average; Cl2's p orbital along the axis of Vzz holds 1.86 electrons, and the two across it 1.94 each on average; Cl3's p orbital along the axis of Vzz holds 1.86 electrons, and the two across it 1.94 each on average. These counts move charge from anions to cations, so they compare only between sites with like neighbours, and to about 0.03 electron. In our tests an imbalance of under 0.2 electron followed the gradient poorly."]}, "run_times": {"this_property": ["r²SCAN+rVV10 single point with electric field gradients (24 atoms, 56 k-points): 16 s on 16 vCPUs (AMD EPYC).", "r²SCAN+rVV10 single point (24 atoms, 56 k-points): 24 s on 16 vCPUs (AMD EPYC).", "Together these used 11 vCPU-minutes."]}}